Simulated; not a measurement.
{"formula": "Ag3ZnF8", "space_group": "Cm", "property": "infrared spectrum", "method": {"name": "r²SCAN, from the harmonic vibrations at Γ and the Born charges, with those charges from Berry phases, and with the electronic permittivity in HSE06", "program": "dft", "known_error": "In our tests of r²SCAN on 200 measured infrared and Raman lines of 41 crystals, half of the frequencies were within 1.6% and nine in ten within 7%, soft ones worst, but no intensity was compared with a measurement; none of those tests was on a magnet."}, "notes": ["In our tests HSE06's electronic permittivity was 5% below the measured one in MnO, and 7 to 25% below PBEsol+U's in four oxides.", "By symmetry, the optical modes are 22A′ + 11A″, seen in both Raman and infrared spectra.", "Only a few kinds of bond are examined in naming a mode's motion, so it may also stretch others.", "The magnetic order has less symmetry than the atoms, and the modes are averaged over its domains, so any splitting that it causes is left out.", "The lines are at their harmonic, transverse frequencies. Stability away from Γ wasn't calculated. Intensities are areas, averaged over directions and for a mole of the formula as it's written. A relative one has the largest as 100. Brackets give the direction of the field that is absorbed. Only the main shares of the kinetic energy are given.", "The remaining notes are on the crystal's structure and ground state.", "r²SCAN can choose the wrong magnetic order, or give one to a crystal that really has none."], "caution": "Some of these results are doubtful; see the notes after them.", "values": {"infrared_active_lines": 33, "strongest_line_cm-1": 480, "its_intensity_km_per_mol": 554, "total_intensity_km_per_mol": 3503, "highest_polar_longitudinal_frequency_cm-1": 569, "lines": [{"frequency_cm-1": 40, "symmetry": "A″ (∥ b)", "relative_intensity": 0, "raman_active": true, "kinetic_energy": "Ag 71%, F 28%"}, {"frequency_cm-1": 57, "symmetry": "A′ (⊥ b)", "relative_intensity": 1, "raman_active": true, "kinetic_energy": "Ag 52%, F 47%"}, {"frequency_cm-1": 64, "symmetry": "A″ (∥ b)", "relative_intensity": 0, "raman_active": true, "kinetic_energy": "Ag 65%, F 30%"}, {"frequency_cm-1": 75, "symmetry": "A′ (⊥ b)", "relative_intensity": 0, "raman_active": true, "kinetic_energy": "Ag 54%, F 43%"}, {"frequency_cm-1": 89, "symmetry": "A′ (⊥ b)", "relative_intensity": 6, "raman_active": true, "kinetic_energy": "F 46%, Ag 29%, Zn 25%"}, {"frequency_cm-1": 101, "symmetry": "A″ (∥ b)", "relative_intensity": 0, "raman_active": true, "kinetic_energy": "F 53%, Zn 39%"}, {"frequency_cm-1": 102, "symmetry": "A′ (⊥ b)", "relative_intensity": 3, "raman_active": true, "kinetic_energy": "Ag 40%, F 39%, Zn 21%"}, {"frequency_cm-1": 106, "symmetry": "A″ (∥ b)", "relative_intensity": 3, "raman_active": true, "kinetic_energy": "F 63%, Ag 20%, Zn 18%"}, {"frequency_cm-1": 116, "symmetry": "A″ (∥ b)", "relative_intensity": 0, "raman_active": true, "kinetic_energy": "F 80%"}, {"frequency_cm-1": 129, "symmetry": "A′ (⊥ b)", "relative_intensity": 10, "raman_active": true, "kinetic_energy": "F 45%, Ag 44%"}, {"frequency_cm-1": 135, "symmetry": "A′ (⊥ b)", "relative_intensity": 2, "raman_active": true, "kinetic_energy": "Ag 59%, F 40%"}, {"frequency_cm-1": 149, "symmetry": "A′ (⊥ b)", "relative_intensity": 19, "raman_active": true, "kinetic_energy": "F 87%"}, {"frequency_cm-1": 157, "symmetry": "A″ (∥ b)", "relative_intensity": 16, "raman_active": true, "kinetic_energy": "F 79%"}, {"frequency_cm-1": 165, "symmetry": "A′ (⊥ b)", "relative_intensity": 6, "raman_active": true, "kinetic_energy": "F 75%, Ag 22%"}, {"frequency_cm-1": 170, "symmetry": "A″ (∥ b)", "relative_intensity": 7, "raman_active": true, "kinetic_energy": "F 81%, Ag 19%"}, {"frequency_cm-1": 175, "symmetry": "A′ (⊥ b)", "relative_intensity": 1, "raman_active": true, "kinetic_energy": "F 91%"}, {"frequency_cm-1": 184, "symmetry": "A′ (⊥ b)", "relative_intensity": 3, "raman_active": true, "kinetic_energy": "F 79%, Ag 19%"}, {"frequency_cm-1": 189, "symmetry": "A′ (⊥ b)", "relative_intensity": 4, "raman_active": true, "kinetic_energy": "F 89%"}, {"frequency_cm-1": 213, "symmetry": "A′ (⊥ b)", "relative_intensity": 4, "raman_active": true, "kinetic_energy": "F 72%, Ag 21%"}, {"frequency_cm-1": 225, "symmetry": "A′ (⊥ b)", "relative_intensity": 16, "raman_active": true, "kinetic_energy": "F 68%, Zn 18%"}, {"frequency_cm-1": 255, "symmetry": "A′ (⊥ b)", "relative_intensity": 3, "raman_active": true, "kinetic_energy": "F 41%, Zn 32%, Ag 26%"}, {"frequency_cm-1": 268, "symmetry": "A″ (∥ b)", "relative_intensity": 70, "raman_active": true, "kinetic_energy": "F 90%", "motion": "stretches Ag–F"}, {"frequency_cm-1": 269, "symmetry": "A′ (⊥ b)", "relative_intensity": 18, "raman_active": true, "kinetic_energy": "F 82%", "motion": "stretches Ag–F"}, {"frequency_cm-1": 298, "symmetry": "A′ (⊥ b)", "relative_intensity": 43, "raman_active": true, "kinetic_energy": "F 80%, Ag 17%", "motion": "stretches Ag–F"}, {"frequency_cm-1": 306, "symmetry": "A′ (⊥ b)", "relative_intensity": 23, "raman_active": true, "kinetic_energy": "F 81%", "motion": "stretches Ag–F and Zn–F"}, {"frequency_cm-1": 323, "symmetry": "A″ (∥ b)", "relative_intensity": 0, "raman_active": true, "kinetic_energy": "F 96%", "motion": "stretches Zn–F"}, {"frequency_cm-1": 332, "symmetry": "A′ (⊥ b)", "relative_intensity": 56, "raman_active": true, "kinetic_energy": "F 87%", "motion": "stretches Ag–F"}, {"frequency_cm-1": 392, "symmetry": "A′ (⊥ b)", "relative_intensity": 45, "raman_active": true, "kinetic_energy": "F 88%", "motion": "stretches Zn–F"}, {"frequency_cm-1": 432, "symmetry": "A′ (⊥ b)", "relative_intensity": 49, "raman_active": true, "kinetic_energy": "F 87%", "motion": "stretches Ag–F"}, {"frequency_cm-1": 480, "symmetry": "A″ (∥ b)", "relative_intensity": 100, "raman_active": true, "kinetic_energy": "F 86%", "motion": "stretches Ag–F"}, {"frequency_cm-1": 503, "symmetry": "A″ (∥ b)", "relative_intensity": 41, "raman_active": true, "kinetic_energy": "F 86%", "motion": "stretches Ag–F"}, {"frequency_cm-1": 515, "symmetry": "A′ (⊥ b)", "relative_intensity": 62, "raman_active": true, "kinetic_energy": "F 92%", "motion": "stretches Ag–F and Zn–F"}, {"frequency_cm-1": 530, "symmetry": "A′ (⊥ b)", "relative_intensity": 19, "raman_active": true, "kinetic_energy": "F 86%", "motion": "stretches Ag–F"}]}, "structure": {"cell": {"a": 14.073, "b": 4.165, "c": 7.075, "beta": 108.55}, "sites": [["Ag", "2a", 0, 0, 0], ["Ag", "2a", 0.1055, 0, 0.6001], ["Ag", "2a", 0.3161, 0, 0.0484], ["Zn", "2a", 0.4061, 0, 0.6266], ["F", "2a", 0.0684, 0, 0.3017], ["F", "2a", 0.141, 0, 0.8987], ["F", "2a", 0.2915, 0, 0.7294], ["F", "2a", 0.3327, 0, 0.3495], ["F", "2a", 0.4874, 0, 0.9628], ["F", "2a", 0.5428, 0, 0.5944], ["F", "2a", 0.8284, 0, 0.0483], ["F", "2a", 0.9277, 0, 0.6814]], "relaxed_in": "r²SCAN", "starting_structure": "a calculated one from the Alexandria database"}, "ground_state": {"method": "r²SCAN", "program": "dft", "energy_above_hull_meV_per_atom": 94, "magnetic_order": "antiferromagnetic"}, "notes_on_the_results": {"notes": ["The Born charges, as means over directions and each element's atoms, are 2.36 for Ag, 2.57 for Zn and −1.21 for F. A line's dipole needn't follow from the mean Born charges, since their principal values run from 1.39 to 3.20 for Ag, from 2.24 to 3.20 for Zn and from −3.01 to −0.19 for F.", "The stiffness against its softest strain is too small, or too uncertain, to tell whether the structure is mechanically stable.", "The remaining notes are on the crystal's structure and ground state.", "Without a U, the gap in r²SCAN of a compound with moments on an open d shell can be several times too narrow."]}, "run_times": {"this_property": ["r²SCAN finite-difference Γ-point phonons with their ground state (24 atoms, 100 k-points, spin-polarised): 25 min on 16 vCPUs (AMD EPYC).", "r²SCAN single point with Berry-phase polarisation, 73 runs (24 atoms, 5×5×5 k-mesh, spin-polarised): 44 s to 2.5 min each on 16 vCPUs, summing to 2.1 h.", "HSE06 single point (24 atoms, 3×3×3 k-mesh, spin-polarised): 2.5 min on 16 vCPUs (Intel Xeon).", "HSE06 DFPT permittivity and Born charges with their ground state (24 atoms, 3×3×3 k-mesh, further k-points of its own for the field's response, spin-polarised): 43 min on 32 vCPUs (Intel Xeon).", "Together these used 64 vCPU-hours."]}}